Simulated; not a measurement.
{"title": "Selective deposition: binding and first reactions of AlMe₂(OiPr) [isopropoxodimethylaluminium] on bare Mo(110)", "notation": "A star marks what is bound to the surface. Me is methyl and OiPr is isopropoxo.", "series": [{"series": "Selective deposition: AlMe₂(OiPr) [isopropoxodimethylaluminium] on each surface", "what_changes": "the surface"}, {"series": "Selective deposition: each precursor on bare Mo(110)", "what_changes": "the precursor"}], "method": {"slab": "The slab was cut from the bulk crystal, with 4 atomic layers. The lowest 2 are held at the bulk's places. For this record DFT relaxed all but the 32 held atoms of the slab's 64 (Mo₆₄), in a periodic cell of 10.89 by 10.89 Å at 109° (1.12 nm²) that is 27.5 Å high.", "dft": "Plane-wave PAW DFT, with a cutoff of 540 eV (around which the plane waves fade out), a 3×3 mesh of k-points centred on Γ, Gaussian smearing of 0.2 eV and a dipole correction. Each gas is one molecule in a box, at the same cutoff. Structures were converged on r²SCAN+rVV10's own forces, to 0.03 eV/Å unless a doubt says otherwise, by our optimiser, in which a learned potential only chooses the next point. Each energy is then a single point with a search for lower electronic states, magnetic ones included. The values in optB88-vdW, rev-vdW-DF2 and RPBE are such single points on r²SCAN+rVV10's structures, and not those methods' own minima or saddles. RPBE has no dispersion term, so can put a state that dispersion binds, as it does a large adsorbed molecule, far too high.", "search_for_poses": "Poses of the whole molecule were proposed by the learned potential PET-MAD-S 1.6.0 and another learned potential, from 240 starts and by brief heating. DFT relaxed 7 of the lowest. The bound state is the lowest that stayed whole, of those and of the reactions' own starts, and a lower one may exist.", "search_for_reactions": "The sorts of reaction were chosen by rule, from the molecule's groups and the face's sites. Each was searched with the potential PET-MAD (PET-MAD-S 1.6, learned from r²SCAN without spin), with D3(BJ) added, from many docked starts at a few sites of each kind and from the lowest poses, by climbing from half-made bonds and by driving them. DFT followed the likeliest paths of the likeliest sorts, going by their tops and by how firmly their products are held. A product is its own path's, and a lower one may lie at another site. A saddle has a negative curvature in DFT, and was followed down on both sides. No barrier was searched for between the gas, the bound state and a path's own start. A lower path, or another reaction altogether, may exist.", "warnings": "The optimiser's points go through the program's interface for dynamics, which can warn of a trajectory's energy whenever the search jumps to an unrelated structure. A real change of electronic state at a given structure shows against its single point, and is then listed as a doubt.", "states": "All of these are r²SCAN+rVV10's, unless a key names another method. An atom's number is its place in the cell, and a bonded neighbour is any atom within about 1.3 times the sum of the covalent radii, which at a saddle can be a mere contact. Energies count from the surface before the step, with any arriving gas far away. An imaginary wavenumber is from DFT's curvature along a direction that the optimiser's model gave, so its size is a lower limit. Where a molecule has no bound empty level, its LUMO is a state of its box. A d band's centre is taken from 10 eV below the Fermi level to 5 eV above. The dipole is the whole cell's, and is positive where its positive end is on top. Positions are those of the molecule and the atoms that hold it, with the vacuum along +z."}, "known_errors": ["This method's transition states missed our check against measurements: r²SCAN+rVV10 put 18 of 19, mostly of small molecules on silicon and metals, lower against the gas than experiments do, and was off by 0.38 eV on average (76% of their mean size, or 3.7 decades in a rate at 250 °C), and rev-vdW-DF2 by 0.30 eV (59%). A second check judged r²SCAN+rVV10's mean errors by pass marks that we fixed beforehand. Its measurements are mostly of small molecules, and its desorptions mostly of weakly bound ones, near 200 K. The 55 free-energy barriers to desorption from metals were 22% off, mostly too high, which passes, but is no better than guessing one value for all (rev-vdW-DF2 was 30% off, mostly too low, and misses). Without Au and Ag r²SCAN+rVV10's error is 32%, which would miss. The 31 on bare oxides and graphite were 18% off, which passes (rev-vdW-DF2 was 29% off, and misses). The 20 prefactors of desorption were 1.5 decades off, mostly too high, which only just passes, but is no better than guessing one value for all. The 16 free-energy barriers to a first reaction on metals were 26% off, mostly too low, which misses (rev-vdW-DF2 was 26% off, mostly too low, and misses). The 14 free-energy barriers to a layer's decomposition on metals were 51% off, mostly too high, which misses, and is no better than guessing one value for all (rev-vdW-DF2 was 50% off, and misses). The worst was four times too high, in a perfect layer that left its fragments no free site, and 3 more layers gave no value. The 10 chances that a precursor reacts at a collision were 4.2 decades off, too high in 8, which misses, and is no better than guessing one value for all (rev-vdW-DF2 was 4.0 decades off, too high in 8, and misses). About half of those references are our estimates from the dose that saturates a face, whereas the calculation is for its best site. The 12 chances that H₂ or CH₄ reacts at a collision with a metal were 1.6 decades off, too high in 12, which passes (rev-vdW-DF2 was 1.0 decades off, too high in 10, and passes). The 43 full layers' densities were 27% off, which misses. On metals the outcome was right for 42 of 43 molecules that react on heating, and 18 of 27 that leave whole, which misses. Another 5 of its slowest cases hadn't ended. No rate was checked for a precursor of Mo, Ru or Hf, on a native oxide, or for any precursor on a layer.", "In r²SCAN+rVV10, 39 bound states moved by 0.02 eV on average (1% of the binding), and by 0.2 eV at most. The tops of 34 fastest reactions moved by 0.11 eV (11% of the barrier): four were lower by 0.1 to 0.5 eV, and three were higher, the worst by 0.8 and 1.2 eV. Once a slower reaction's top fell by 0.5 eV, which made it the fastest. Both searches share their potentials and their rules for sites, so they can miss the same path.", "Outside the rates, energies are electronic ones, extrapolated to no smearing, with no zero-point, thermal or entropy terms and no spin–orbit coupling. They hold for this slab and coverage, and the slab's size wasn't varied for this case.", "The face is one ideal slab, without steps, defects or impurities other than any that its description names, and it carries one such molecule in each cell.", "These are calculated steps on ideal slabs, and no forecast of whether or where a film grows, even where the methods agree. A rule that we built on such steps called 22 of 50 published cases of selective deposition rightly (44%), where always saying “no selectivity” gets 25."], "binding": {"value": {"quantity": "adsorption energy, which is negative where it binds. With its sign turned it's the barrier to desorption, if none lies in the way of adsorption", "eV": {"r²SCAN+rVV10": -2.87, "optB88-vdW": -2.5, "rev-vdW-DF2": -2.5, "RPBE": -0.82}, "agreement": "The slab's 3 methods with dispersion agree on the sign, and span 0.37 eV, or 13% of r²SCAN+rVV10's value. RPBE, without dispersion, has the same sign as r²SCAN+rVV10."}, "relaxed_poses_above_the_lowest_in_r²SCAN+rVV10_eV": "0.00 (it reacted), 0.17, 0.23 (it reacted), 0.28, 0.30, 0.47, 0.47. These are the relaxations' own energies, before any search for a lower magnetic state.", "held_by": "3 bonds between its Al and the face's Mo, 2 bonds between its O and the face's Mo and 1 bond between its C and the face's Mo", "shortest_distances_Å": {"its Al to the face's Mo": 2.7, "its O to the face's Mo": 2.21, "its C to the face's Mo": 2.5}, "its_most_stretched_bond": "Al–O, by 11%", "states": {"the surface alone": {"bonded_neighbours_Å": {"Mo54": "10 Mo at 2.65 to 3.14", "Mo59": "10 Mo at 2.65 to 3.14"}, "bader_charges_e": {"Mo54": -0.07, "Mo59": -0.07}, "work_function_eV": 4.74, "d_band_centres_from_the_fermi_level_eV": {"Mo54": -0.34, "Mo59": -0.34}, "dipole_e_Å": 0.08}, "the free molecule": {"bonded_neighbours_Å": {"Al65": "O77 1.70, C66 1.94, C70 1.95", "O77": "C75 1.42, Al65 1.70"}, "bader_charges_e": {"Al65": 2.4, "O77": -1.43}, "homo_lumo_gap_eV": {"r²SCAN+rVV10": 5.97}}, "the bound molecule": {"bonded_neighbours_Å": {"Mo54": "C66 2.50, 10 Mo at 2.67 to 3.23, Al65 2.70", "Mo59": "O77 2.21, 10 Mo at 2.68 to 3.23, Al65 2.86", "Al65": "O77 1.88, C70 1.96, C66 2.06, Mo54 2.70, Mo55 2.86, Mo59 2.86", "O77": "C75 1.46, Al65 1.88, Mo59 2.21, Mo58 2.45"}, "bader_charges_e": {"Mo54": 0.04, "Mo59": 0.16, "Al65": 1.94, "O77": -1.34, "sum over the atoms from the gas": -0.39}, "work_function_eV": 3.96, "dipole_e_Å": 0.55}}, "vibrations": {"method": "r²SCAN+rVV10, harmonic, with imaginary wavenumbers written as negative", "moving_atoms": "C5H13AlO", "zero_point_energy_less_the_reactants_eV": -0.01, "wavenumbers_per_cm": [3118, 3101, 3100, 3085, 3077, 3075, 3071, 3005, 3000, 2999, 2996, 2741, 2687, 1489, 1478, 1466, 1463, 1446, 1437, 1413, 1398, 1381, 1356, 1354, 1296, 1196, 1184, 1167, 1145, 1112, 939, 917, 907, 819, 676, 662, 655, 620, 543, 488, 467, 431, 410, 379, 333, 277, 251, 238, 231, 209, 203, 184, 163, 156, 133, 109, 75, 66, 59, 53]}, "positions_Å": "Mo54 5.37 7.65 12.65; Mo55 4.56 10.25 12.61; Mo58 8.23 7.74 12.64; Mo59 7.25 10.29 12.65; Al65 5.89 9.09 14.87; C66 5.71 7.04 15.05; H67 6.68 6.77 15.48; H68 5.38 6.17 14.44; H69 4.94 7.04 15.83; C70 5.24 9.89 16.54; H71 5.72 9.46 17.43; H72 4.17 9.69 16.62; H73 5.37 10.97 16.57; C74 9.11 8.39 16.33; C75 8.81 9.58 15.44; C76 8.51 10.85 16.19; O77 7.73 9.22 14.53; H78 9.98 8.61 16.96; H79 9.34 7.51 15.73; H80 8.26 8.18 16.98; H81 9.70 9.74 14.79; H82 8.18 11.63 15.51; H83 7.74 10.69 16.95; H84 9.42 11.19 16.69"}, "reactions": [{"sort": "scission of one of its C–H bonds", "equation": "AlMe₂(OiPr) → C₅H₁₂AlO* + H*, by C–H scission", "reacting_bonds": {"where_the_path's_search_began": "at a C bonded to one Al and three H, over one Mo atom", "bonds_to_break": ["C66–H68"], "pairs_that_the_search_drew_together": ["H68–Mo54", "C66–Mo54"]}, "outcome": "One saddle was found on the path.", "doubts": ["Some of these results are doubtful; see the notes after them."], "values": [{"quantity": "barrier, from the bound molecule to the highest saddle", "eV": {"r²SCAN+rVV10": 0.29, "optB88-vdW": 0.37, "rev-vdW-DF2": 0.28, "RPBE": 0.37}, "agreement": "The slab's 3 methods with dispersion span 0.09 eV, or 31% of r²SCAN+rVV10's value."}, {"quantity": "energy of the highest saddle, from the reactants apart", "eV": {"r²SCAN+rVV10": -2.59, "optB88-vdW": -2.13, "rev-vdW-DF2": -2.22, "RPBE": -0.45}, "agreement": "The slab's 3 methods with dispersion agree on the sign, and span 0.46 eV, or 18% of r²SCAN+rVV10's value. RPBE, without dispersion, has the same sign as r²SCAN+rVV10."}, {"quantity": "largest rise to a saddle on the path itself", "definition": "The energy of the saddle less that of the path's start. It isn't that of the equation as written, since other bonds have changed too (in the path's start, Mo53–C66, Mo54–Al65, Mo55–Al65 and Mo59–Al65 formed, and Al65–C66 parted).", "eV": {"r²SCAN+rVV10": 0.46, "optB88-vdW": 0.51, "rev-vdW-DF2": 0.46, "RPBE": 0.5}, "agreement": "The slab's 3 methods with dispersion span 0.05 eV, or 11% of r²SCAN+rVV10's value."}, {"quantity": "reaction energy with all the products on the surface, from the reactants apart", "eV": {"r²SCAN+rVV10": -3.83, "optB88-vdW": -3.31, "rev-vdW-DF2": -3.39, "RPBE": -1.66}, "agreement": "The slab's 3 methods with dispersion agree on the sign, and span 0.52 eV, or 14% of r²SCAN+rVV10's value. RPBE, without dispersion, has the same sign as r²SCAN+rVV10."}], "states": [{"state": "the path's start", "is": "a minimum", "energy_eV": -3.05, "lengths_Å": {"C66–H68": 1.15, "H68–Mo54": 3.04, "C66–Mo54": 2.33}, "bonded_neighbours_Å": {"Mo54": "C66 2.33, 10 Mo at 2.63 to 3.26, Al65 2.66", "C66": "H69 1.10, H67 1.10, H68 1.15, Mo54 2.33, Mo53 2.49, Al65 2.49", "H68": "C66 1.15, Mo53 2.02"}, "bader_charges_e": {"Mo54": 0.02, "C66": -0.55, "H68": -0.06, "sum over the atoms from the gas": -0.47}, "work_function_eV": 3.88, "dipole_e_Å": 0.59, "other_bonds_since_the_reactants": "Mo53–C66, Mo53–H68, Mo54–Al65, Mo55–Al65, Mo58–O77, Mo59–Al65 and Mo59–O77 formed, and Al65–C66 parted"}, {"state": "the saddle", "is": "a saddle", "energy_eV": -2.59, "lengths_Å": {"C66–H68": 1.46, "H68–Mo54": 2.03, "C66–Mo54": 2.31}, "imaginary_wavenumber_per_cm": 931, "bonded_neighbours_Å": {"Mo54": "H68 2.03, C66 2.31, Al65 2.63, 10 Mo at 2.63 to 3.22", "C66": "H69 1.10, H67 1.10, Al65 2.11, Mo54 2.31, Mo53 2.52", "H68": "Mo53 1.92, Mo54 2.03, Mo49 2.10"}, "bader_charges_e": {"Mo54": 0.01, "C66": -0.95, "H68": -0.18, "sum over the atoms from the gas": -0.67}, "work_function_eV": 3.96, "dipole_e_Å": 0.54, "other_bonds_since_the_reactants": "Mo49–H68, Mo53–C66, Mo53–H68, Mo54–Al65, Mo55–Al65, Mo58–O77, Mo59–Al65 and Mo59–O77 formed"}, {"state": "the path's end", "is": "a minimum", "energy_eV": -3.83, "lengths_Å": {"C66–H68": 2.76, "H68–Mo54": 2.01, "C66–Mo54": 2.19}, "bonded_neighbours_Å": {"Mo54": "H68 2.01, C66 2.19, Al65 2.63, 10 Mo at 2.67 to 3.18", "C66": "H69 1.10, H67 1.13, Mo54 2.19, Mo58 2.38, Mo53 2.39, Al65 2.21", "H68": "Mo50 1.92, Mo54 2.01, Mo49 2.02"}, "bader_charges_e": {"Mo54": 0.1, "C66": -1.11, "H68": -0.48, "sum over the atoms from the gas": -1.11}, "work_function_eV": 3.99, "dipole_e_Å": 0.52, "other_bonds_since_the_reactants": "Mo49–H68, Mo50–H68, Mo53–C66, Mo54–Al65, Mo55–Al65, Mo58–C66, Mo58–H67, Mo59–Al65 and 1 more formed"}], "positions_Å": {"the saddle": "Mo49 3.60 5.10 12.55; Mo53 6.38 5.16 12.70; Mo54 5.36 7.65 12.59; Mo55 4.57 10.23 12.64; Mo58 8.26 7.74 12.62; Mo59 7.23 10.28 12.67; Al65 5.94 8.83 14.87; C66 5.98 6.74 14.62; H67 7.01 6.46 14.88; H68 5.04 6.02 13.75; H69 5.31 6.40 15.42; C70 5.28 9.35 16.64; H71 5.86 8.94 17.46; H72 4.25 8.98 16.74; H73 5.23 10.44 16.76; C74 9.15 8.31 16.30; C75 8.81 9.51 15.45; C76 8.44 10.74 16.23; O77 7.76 9.14 14.51; H78 9.99 8.54 16.96; H79 9.44 7.46 15.67; H80 8.29 8.02 16.92; H81 9.70 9.74 14.82; H82 8.12 11.54 15.56; H83 7.64 10.53 16.95; H84 9.31 11.10 16.78", "the path's end": "Mo49 3.65 5.11 12.59; Mo50 2.69 7.73 12.59; Mo53 6.39 5.14 12.65; Mo54 5.40 7.71 12.64; Mo55 4.54 10.24 12.61; Mo58 8.21 7.63 12.58; Mo59 7.25 10.30 12.69; Al65 5.97 8.89 14.92; C66 6.66 6.91 14.24; H67 7.70 7.16 14.61; H68 3.96 6.78 13.68; H69 6.34 6.13 14.95; C70 5.15 9.03 16.68; H71 5.81 8.70 17.49; H72 4.24 8.42 16.72; H73 4.86 10.06 16.90; C74 9.05 9.04 16.49; C75 8.61 10.20 15.62; C76 8.17 11.42 16.39; O77 7.55 9.77 14.74; H78 9.88 9.36 17.13; H79 9.40 8.21 15.88; H80 8.23 8.70 17.13; H81 9.46 10.49 14.96; H82 7.85 12.21 15.70; H83 7.33 11.17 17.05; H84 8.99 11.80 17.00"}, "notes_on_the_results": {"doubts": ["By the path's start, Mo53–C66, Mo54–Al65, Mo55–Al65 and Mo59–Al65 formed, and Al65–C66 parted too. The energies include that.", "Another proposed path, which might be lower, came to nothing in DFT. It reacted in another way first."]}}, {"sort": "scission of its Al–Me bond", "equation": "AlMe₂(OiPr) → AlMe(OiPr)* + Me*", "reacting_bonds": {"where_the_path's_search_began": "with the molecule's Al brought to a Mo atom bonded to ten Mo, and its C to a Mo atom bonded to ten Mo", "bonds_to_break": ["Al65–C70"], "pairs_that_the_search_drew_together": ["Al65–Mo52", "C70–Mo49"]}, "outcome": "One saddle was found on the path. The product has a lower form, which a learned potential found and DFT relaxed, and the way to it wasn't calculated. The reaction energy is that form's.", "doubts": ["Some of these results are doubtful; see the notes after them."], "values": [{"quantity": "energy of the highest saddle, from the reactants apart", "eV": {"r²SCAN+rVV10": -2.96, "optB88-vdW": -2.57, "rev-vdW-DF2": -2.61, "RPBE": -0.89}, "agreement": "The slab's 3 methods with dispersion agree on the sign, and span 0.39 eV, or 13% of r²SCAN+rVV10's value. RPBE, without dispersion, has the same sign as r²SCAN+rVV10."}, {"quantity": "largest rise to a saddle on the path itself", "definition": "The energy of the saddle less that of the path's start.", "eV": {"r²SCAN+rVV10": 0.09, "optB88-vdW": 0.07, "rev-vdW-DF2": 0.07, "RPBE": 0.05}, "agreement": "The slab's 3 methods with dispersion span 0.02 eV, or 22% of r²SCAN+rVV10's value."}, {"quantity": "reaction energy with all the products on the surface, from the reactants apart", "eV": {"r²SCAN+rVV10": -3.42, "optB88-vdW": -2.96, "rev-vdW-DF2": -3.04, "RPBE": -1.32}, "agreement": "The slab's 3 methods with dispersion agree on the sign, and span 0.46 eV, or 13% of r²SCAN+rVV10's value. RPBE, without dispersion, has the same sign as r²SCAN+rVV10."}], "notes": ["In the potential, 1 of the 22 paths that were found reached the product with no saddle."], "states": [{"state": "the saddle", "is": "a saddle", "energy_eV": -2.96, "lengths_Å": {"Al65–C70": 2.97, "Al65–Mo52": 3.52, "C70–Mo49": 2.35}, "imaginary_wavenumber_per_cm": 181, "bonded_neighbours_Å": {"Mo49": "C70 2.35, 10 Mo at 2.59 to 3.28, Al65 2.73", "Mo52": "O77 2.36, 10 Mo at 2.66 to 3.17", "Al65": "O77 1.88, C66 1.96, Mo61 2.71, Mo49 2.73, Mo64 2.80", "C70": "H71 1.10, H72 1.10, H73 1.14, Mo49 2.35, Mo53 2.38"}, "bader_charges_e": {"Mo49": 0.04, "Mo52": 0.17, "Al65": 1.6, "C70": -0.49, "sum over the atoms from the gas": -0.55}, "work_function_eV": 3.86, "dipole_e_Å": 0.6, "other_bonds_since_the_reactants": "Mo52–O77, Mo53–C70, Mo53–H73, Mo61–Al65, Mo64–Al65 and Mo64–O77 formed"}, {"state": "the settled product", "bonded_neighbours_Å": {"Mo49": "C70 2.43, 10 Mo at 2.66 to 3.20", "Mo52": "10 Mo at 2.63 to 3.16", "Al65": "O77 1.87, C66 1.96, Mo61 2.63, Mo60 2.85, Mo57 2.87, Mo64 3.29", "C70": "H73 1.11, H71 1.12, H72 1.12, Mo53 2.29, Mo54 2.43, Mo49 2.43"}, "bader_charges_e": {"Mo49": 0.14, "Mo52": -0.07, "Al65": 1.67, "C70": -0.56}, "work_function_eV": 3.86, "dipole_e_Å": 0.6}], "notes_on_the_results": {"doubts": ["At the path's start Al65–C70 parted already. No saddle was located for that, and one may lie higher."]}}, {"sort": "scission of its Al–OiPr bond", "equation": "AlMe₂(OiPr) → AlMe₂* + OiPr*", "reacting_bonds": {"where_the_path's_search_began": "with the molecule's Al brought to a Mo atom bonded to ten Mo, and its O to a Mo atom bonded to ten Mo", "bonds_to_break": ["Al65–O77"], "pairs_that_the_search_drew_together": ["Al65–Mo49", "O77–Mo61"]}, "outcome": "One saddle was found on the path.", "doubts": ["Some of these results are doubtful; see the notes after them."], "values": [{"quantity": "barrier, from the bound molecule to the highest saddle", "eV": {"r²SCAN+rVV10": 0.57, "optB88-vdW": 0.54, "rev-vdW-DF2": 0.54, "RPBE": 0.57}, "agreement": "The slab's 3 methods with dispersion span 0.03 eV, or 5% of r²SCAN+rVV10's value."}, {"quantity": "energy of the highest saddle, from the reactants apart", "eV": {"r²SCAN+rVV10": -2.31, "optB88-vdW": -1.96, "rev-vdW-DF2": -1.97, "RPBE": -0.24}, "agreement": "The slab's 3 methods with dispersion agree on the sign, and span 0.35 eV, or 15% of r²SCAN+rVV10's value. RPBE, without dispersion, has the same sign as r²SCAN+rVV10."}, {"quantity": "largest rise to a saddle on the path itself", "definition": "The energy of the saddle less that of the path's start. It isn't that of the equation as written, since other bonds have changed too (in the path's start, Mo50–Al65, Mo50–C66, Mo51–C66 and Mo61–Al65 formed, and Al65–C66 parted).", "eV": {"r²SCAN+rVV10": 0.68, "optB88-vdW": 0.55, "rev-vdW-DF2": 0.61, "RPBE": 0.5}, "agreement": "The slab's 3 methods with dispersion span 0.13 eV, or 19% of r²SCAN+rVV10's value."}, {"quantity": "reaction energy with all the products on the surface, from the reactants apart", "eV": {"r²SCAN+rVV10": -2.85, "optB88-vdW": -2.47, "rev-vdW-DF2": -2.49, "RPBE": -0.86}, "agreement": "The slab's 3 methods with dispersion agree on the sign, and span 0.38 eV, or 13% of r²SCAN+rVV10's value. RPBE, without dispersion, has the same sign as r²SCAN+rVV10."}], "states": [{"state": "the saddle", "is": "a saddle", "energy_eV": -2.31, "lengths_Å": {"Al65–O77": 2.57, "Al65–Mo49": 2.69, "O77–Mo61": 2.17}, "imaginary_wavenumber_per_cm": 209, "bonded_neighbours_Å": {"Mo49": "10 Mo at 2.66 to 3.16, Al65 2.69", "Mo61": "O77 2.17, 10 Mo at 2.65 to 3.23, Al65 2.89", "Al65": "C70 1.96, C66 2.03, Mo49 2.69, Mo50 2.73, Mo61 2.89", "O77": "C75 1.46, Mo61 2.17, Mo62 2.21"}, "bader_charges_e": {"Mo49": -0.22, "Mo61": 0.17, "Al65": 1.71, "O77": -1.23, "sum over the atoms from the gas": -0.54}, "work_function_eV": 3.84, "dipole_e_Å": 0.61, "other_bonds_since_the_reactants": "Mo50–Al65, Mo50–C66 and Mo62–O77 formed"}, {"state": "the path's end", "is": "a minimum", "energy_eV": -2.85, "lengths_Å": {"Al65–O77": 4.79, "Al65–Mo49": 2.7, "O77–Mo61": 2.13}, "bonded_neighbours_Å": {"Mo49": "10 Mo at 2.62 to 3.26, Al65 2.70", "Mo61": "O77 2.13, 10 Mo at 2.63 to 3.21", "Al65": "C70 1.96, C66 2.10, Mo49 2.70, Mo54 2.75, Mo50 2.78, Mo53 3.20", "O77": "C75 1.47, Mo61 2.13, Mo57 2.21, Mo62 2.23"}, "bader_charges_e": {"Mo49": -0.35, "Mo61": 0.21, "Al65": 1.72, "O77": -1.2, "sum over the atoms from the gas": -0.42}, "work_function_eV": 3.93, "dipole_e_Å": 0.56, "other_bonds_since_the_reactants": "Mo50–Al65, Mo50–C66, Mo53–Al65, Mo54–Al65, Mo57–O77 and Mo62–O77 formed"}], "notes_on_the_results": {"doubts": ["By the path's start, Mo50–Al65, Mo50–C66, Mo51–C66 and Mo61–Al65 formed, and Al65–C66 parted too. The energies include that.", "Another proposed path, which might be lower, came to nothing in DFT. It reacted in another way first."]}}], "rates": {"about": "Rates are by transition-state theory, from each named method's energies on r²SCAN+rVV10's structures, with a value for each temperature. The spread is the range of the methods' logarithms. rev-vdW-DF2 and optB88-vdW are close kin, so their agreement shows little. Gases are ideal, with their translation, rigid rotation, symmetry number and spin. Calculated vibrations are r²SCAN+rVV10's harmonic ones, of the whole molecule and of the surface's light atoms that it engages. A small imaginary one counts as real, and any under 50 cm⁻¹ is raised to that. Estimated vibrations come from a rule of ours, which turns a gas's rigid motions into soft vibrations and is fitted to calculated ones, so their prefactors are only typical ones. On 919 calculated states, most of them outside that fit, it misses the free energy's thermal part by 12% on average (about 13-fold in a rate at 280 °C), and by far more with bulky ligands, so it's shifted to match a like calculated state where there is one. Every site is taken to cover 0.2 nm², to match the calculated one, to ignore its neighbours and to trap each molecule that strikes it while it's empty. Desorption follows from that by detailed balance. “At once” marks a constant over kT/h, about 10¹³ s⁻¹, where this theory fails and no spread is given. A reaction's rate is how fast an unreacted site is converted for good, if that were its only reaction. A product can fall back until its by-product leaves, or until a further step uses it up, which is assumed to take a second. Only the time that a site spends unreacted is counted, so a rate can exceed that step's. An H atom that splits off an arriving molecule on a metal is assumed not to return. The rate includes the wait for a molecule, so it can't exceed the collisions, and methods that all reach that limit may still differ on the barrier. Tunnelling, other conformers and a weakly bound molecule's free gliding are left out, so the spread isn't the whole error. These are single steps on an ideal face, and not rates of growth.", "celsius": [150, 250, 350, 450], "gas_pressure_Pa": 10, "log10_collisions_with_a_site_per_second": [4.4, 4.3, 4.3, 4.3], "the_whole_molecule": {"vibrations": "calculated", "entropy_of_adsorption_J_per_mol_K_at_250_C_and_1_bar": -231, "desorption": {"log10_prefactor_per_second_at_250_C": 20.2, "arrhenius_activation_energy_eV_at_250_C": {"r²SCAN+rVV10": 2.84, "rev-vdW-DF2": 2.47, "optB88-vdW": 2.47}, "log10_rate_constant_per_second": {"r²SCAN+rVV10": [-13.7, -7.2, -2.8, 0.3], "rev-vdW-DF2": [-9.3, -3.6, 0.2, 2.9], "optB88-vdW": [-9.2, -3.6, 0.2, 2.9], "spread": [4.5, 3.6, 3.0, 2.6]}}, "log10_share_of_sites_taken_if_it_did_not_react": {"r²SCAN+rVV10": [0.0, 0.0, 0.0, 0.0], "rev-vdW-DF2": [0.0, 0.0, 0.0, 0.0], "optB88-vdW": [0.0, 0.0, 0.0, 0.0], "spread": [0.0, 0.0, 0.0, 0.0]}}, "reactions": [{"equation": "AlMe₂(OiPr) → C₅H₁₂AlO* + H*, by C–H scission", "vibrations": "calculated and estimated", "over_its_transition_state_from_the_bound_molecule": {"log10_prefactor_per_second_at_250_C": 12.7, "arrhenius_activation_energy_eV_at_250_C": {"r²SCAN+rVV10": 0.23, "rev-vdW-DF2": 0.22, "optB88-vdW": 0.31}, "log10_rate_constant_per_second": {"r²SCAN+rVV10": [10.0, 10.5, 10.9, 11.1], "rev-vdW-DF2": [10.1, 10.6, 10.9, 11.2], "optB88-vdW": [9.0, 9.7, 10.2, 10.6], "spread": [1.1, 0.9, 0.7, 0.6]}}, "log10_reverse_rate_constant_per_second": {"r²SCAN+rVV10": [-2.2, 0.7, 2.6, 4.0], "rev-vdW-DF2": [-1.3, 1.4, 3.2, 4.5], "optB88-vdW": [-1.3, 1.3, 3.2, 4.5], "spread": [0.9, 0.7, 0.6, 0.5]}, "log10_chance_that_a_colliding_molecule_reacts_before_it_leaves": {"r²SCAN+rVV10": [0.0, 0.0, 0.0, 0.0], "rev-vdW-DF2": [0.0, 0.0, 0.0, 0.0], "optB88-vdW": [0.0, 0.0, 0.0, 0.0], "spread": [0.0, 0.0, 0.0, 0.0]}, "log10_rate_per_site_per_second_if_it_were_the_only_reaction": {"r²SCAN+rVV10": [4.4, 4.3, 4.3, 4.3], "rev-vdW-DF2": [4.4, 4.3, 4.3, 4.3], "optB88-vdW": [4.4, 4.3, 4.3, 4.3], "spread": [0.0, 0.0, 0.0, 0.0]}}, {"equation": "AlMe₂(OiPr) → AlMe(OiPr)* + Me*", "vibrations": "calculated", "over_its_transition_state_from_the_bound_molecule": {"log10_rate_constant_per_second": {"r²SCAN+rVV10": ["at once", "at once", "at once", "at once"], "rev-vdW-DF2": ["at once", "at once", "at once", "at once"], "optB88-vdW": ["at once", "at once", "at once", "at once"]}}, "log10_rate_per_site_per_second_if_it_were_the_only_reaction": {"r²SCAN+rVV10": [4.4, 4.3, 4.1, 3.8], "rev-vdW-DF2": [4.4, 4.3, 4.1, 3.7], "optB88-vdW": [4.4, 4.2, 3.7, 3.3], "spread": [0.0, 0.1, 0.4, 0.5]}}, {"equation": "AlMe₂(OiPr) → AlMe₂* + OiPr*", "note": "By r²SCAN+rVV10 at 150 °C its product mostly falls back, so its rate rests on the assumed further step, and would be higher if that is quicker, as when its parts move apart on the metal or one of them desorbs.", "vibrations": "calculated and estimated", "over_its_transition_state_from_the_bound_molecule": {"log10_prefactor_per_second_at_250_C": 12.7, "log10_rate_constant_per_second": {"r²SCAN+rVV10": [6.0, 7.3, 8.2, 8.8], "rev-vdW-DF2": [6.4, 7.6, 8.4, 9.0], "optB88-vdW": [6.4, 7.6, 8.4, 9.0], "spread": [0.4, 0.3, 0.2, 0.2]}}, "log10_rate_per_site_per_second_if_it_were_the_only_reaction": {"r²SCAN+rVV10": [-0.1, -0.1, -0.1, 0.0], "rev-vdW-DF2": [0.1, 0.0, 0.0, 0.0], "optB88-vdW": [-0.1, -0.1, -0.1, -0.1], "spread": [0.2, 0.1, 0.1, 0.1]}}]}, "run_times": ["placing of the adsorbate's starts, by geometry alone: 6 s on 4 vCPUs (Intel Xeon).", "relaxations with a learned potential, and not DFT, 2 runs (84 atoms): 2 to 58 s each on one shared H100.", "anneals by molecular dynamics, and relaxations with a learned potential, and not DFT, 4 runs (84 atoms): 23 to 73 s each on one shared H100.", "search for poses with the learned potential PET-MAD-S 1.6.0 and D3 (84 atoms): 801 s on 16 vCPUs (AMD EPYC).", "r²SCAN+rVV10 relaxation, with the learned potential PET-MAD choosing the steps, 11 runs (64 to 84 atoms): 94 to 1,569 s each on 16 vCPUs (AMD EPYC, Intel Xeon).", "r²SCAN+rVV10 single point, with a search for lower electronic states, 14 runs (64 to 84 atoms): 630 to 2,454 s each on 16 vCPUs (AMD EPYC, Intel Xeon).", "r²SCAN+rVV10 relaxation of a molecule in the DFT code, with the learned potential PET-MAD choosing the steps (20 atoms): 69 s on 8 vCPUs (Intel Xeon).", "r²SCAN+rVV10 single point of a molecule in the DFT code, with a search for lower electronic states (20 atoms): 40 s on 8 vCPUs (AMD EPYC).", "search for the step's paths with the learned potential PET-MAD and D3(BJ), 3 runs (84 atoms): 1,623 to 2,424 s each on 32 vCPUs (AMD EPYC, Intel Xeon).", "r²SCAN+rVV10 search for saddles and their ends in the DFT code, with the learned potential PET-MAD choosing the steps, 3 runs (84 atoms): 1,852 to 15,515 s each on 32 vCPUs (AMD EPYC, Intel Xeon).", "rev-vdW-DF2 single point, with a search for lower electronic states, 3 runs (64 to 84 atoms): 327 to 602 s each on 16 vCPUs (AMD EPYC, Intel Xeon).", "optB88-vdW single point, with a search for lower electronic states, 3 runs (64 to 84 atoms): 302 to 348 s each on 16 vCPUs (AMD EPYC).", "RPBE single point, with a search for lower electronic states, 3 runs (64 to 84 atoms): 353 to 648 s each on 16 vCPUs (AMD EPYC, Intel Xeon).", "rev-vdW-DF2 single point of a molecule in the DFT code, with a search for lower electronic states (20 atoms): 150 s on 8 vCPUs (Intel Xeon).", "optB88-vdW single point of a molecule in the DFT code, with a search for lower electronic states (20 atoms): 40 s on 8 vCPUs (AMD EPYC).", "RPBE single point of a molecule in the DFT code, with a search for lower electronic states (20 atoms): 20 s on 8 vCPUs (Intel Xeon).", "rev-vdW-DF2 single points on 3 structures in the DFT code, with a search for lower electronic states, 3 runs (84 atoms): 975 to 3,065 s each on 16 vCPUs (AMD EPYC, Intel Xeon).", "optB88-vdW single points on 3 structures in the DFT code, with a search for lower electronic states, 3 runs (84 atoms): 1,014 to 2,027 s each on 16 vCPUs (AMD EPYC, Intel Xeon).", "RPBE single points on 3 structures in the DFT code, with a search for lower electronic states, 3 runs (84 atoms): 1,094 to 2,069 s each on 16 vCPUs (AMD EPYC, Intel Xeon).", "r²SCAN+rVV10 force constants by finite differences in the DFT code, 12 runs (84 atoms): 1,343 to 5,217 s each on 16 vCPUs (AMD EPYC, Intel Xeon).", "r²SCAN+rVV10 force constants by finite differences in the DFT code (20 atoms): 1,429 s on 8 vCPUs (Intel Xeon)."]}